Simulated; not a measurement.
{"formula": "Ga2AlN3", "space_group": "Imm2", "property": "piezoelectric response", "method": {"name": "r²SCAN, from the Berry phases and stresses of strained cells, the Born charges and the vibrations at Γ, at 0 K", "program": "dft", "known_error": "In our tests of r²SCAN on three crystals like wurtzite, d₃₃ was 2 to 20% from the measured one, and a soft crystal's coefficients, or those whose electrons' and atoms' parts largely cancel, can be much further off."}, "notes": ["The coefficients are the independent ones of one domain, in Voigt's notation, with x along a and y in the plane of a and b. e is for a held strain, and d for a free crystal.", "The remaining notes are on the crystal's structure and ground state.", "The gap in r²SCAN is typically 20 to 30% too narrow, by our tests."], "structure": {"cell": {"a": 3.151, "b": 9.453, "c": 4.451}, "sites": [["Ga", "4d", 0, 0.3341, 0], ["Al", "2a", 0, 0, 0.0011], ["N", "2b", 0, 0.5, 0.7377], ["N", "4d", 0, 0.1627, 0.7565]], "relaxed_in": "r²SCAN", "starting_structure": "a calculated one from the Alexandria database"}, "values": {"largest_longitudinal_e_C_per_m2": 0.48, "largest_longitudinal_d_pC_per_N": 1.4, "largest_shear_d_pC_per_N": 2.4, "size_of_hydrostatic_d_pC_per_N": 0.0, "largest_longitudinal_g_mV_m_per_N": 16.9, "largest_thickness_coupling_k2_percent": 0.6, "largest_shear_thickness_coupling_k2_percent": 1.2, "largest_clamped_film_e31f_C_per_m2": 0.44, "largest_harvesting_figure_GPa": 2.3, "e_C_per_m2": {"e15": 0.4, "e24": -0.41, "e31": 0.43, "e32": -0.41, "e33": -0.01}, "d_pC_per_N": {"d15": 2.3, "d24": -2.4, "d31": 1.3, "d32": -1.2, "d33": -0.1}, "elastic_constants_GPa": {"C11": 398, "C12": 52.9, "C13": 156, "C22": 396, "C23": 156, "C33": 291, "C44": 171, "C55": 171, "C66": 68.9}}, "ground_state": {"method": "r²SCAN", "program": "dft", "energy_above_hull_meV_per_atom": 13, "magnetic_order": "none"}, "notes_on_the_results": {"notes": ["The longitudinal e is largest in size along (x, y, z) = (0.00, 0.81, 0.58), at −0.48 C/m². Of that, +0.92 comes from the electrons with the atoms held, and −1.40 from the atoms' shifts, to which the vibration at 597 cm⁻¹ (74% N and 21% Al, by kinetic energy) gives −0.70.", "A plate's most nearly longitudinal thickness vibration has a coupling k² of up to 0.6%, with the plate's normal along (x, y, z) = (0.00, 0.81, 0.58). Along it, the static permittivity with the cell held is 9.2, and the stiffness against stretching is 430 GPa. A shear thickness vibration's k² is up to 1.2%, with the normal along (x, y, z) = (0.50, 0.50, 0.71). Its motion is along (x, y, z) = (0.71, −0.71, 0.00), with an e of 0.41 C/m² in size and a stiffness at zero field of 171 GPa. The static permittivity along that normal is 9.2.", "In a film that its substrate holds in the plane, the transverse coefficient e₃₁,f, which is the charge on its faces for a stretch in the plane, is up to 0.44 C/m² in size, with the film's normal along c. With that normal, e₃₁,f is +0.44 C/m² for a stretch along (x, y, z) = (1.00, 0.00, 0.00), against −0.40 for one across that. Of the +0.44, −0.79 comes from the electrons with the atoms held, and +1.23 from the atoms' shifts, to which the vibration at 593 cm⁻¹ (74% N and 20% Al, by kinetic energy) gives +0.98. The harvesting figure e₃₁,f²/ε is up to 2.3 GPa, with the normal along c, where the film's relative permittivity is 9.2.", "In size, the largest longitudinal d is 1.4 pC/N, along (x, y, z) = (0.00, 0.81, 0.58). The largest voltage coefficient g of a plate with electrodes on its faces, which is d over the free crystal's permittivity, both along its normal, is 16.9 mV m/N, along (x, y, z) = (0.00, 0.81, 0.58). The largest shear coefficient of any cut is 2.4 pC/N in size, with the field along c, and the shear in the plane normal to the field. The hydrostatic coefficient, which is the polarisation that an equal pressure on all sides gives, is 0.0 pC/N in size. For a field along the polar axis, in whichever sense gives the larger result, the least of the three principal strain coefficients is −1.2 pC/N."]}, "run_times": {"this_property": ["r²SCAN DFPT Γ-point phonons, permittivity and Born charges with their ground state (6 atoms, 240 k-points, further k-points of its own for the field's response): 40 s on 4 vCPUs (Intel Xeon 6975P-C).", "r²SCAN single point with Berry-phase polarisation, 7 runs (6 atoms, 8×8×8 k-mesh): 15 to 21 s each on 4 vCPUs (AMD EPYC), summing to 2.2 min.", "Together these used 11 vCPU-minutes."]}}